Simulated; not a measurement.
{"material": "amorphous Al₀.₇Zn₀.₃O₁.₃₅ on GaN", "family": "amorphous insulators on GaN and silicon carbide", "design": {"channel": "GaN", "host": "Al", "guest": "Zn", "share": 0.3, "nitrogen": 0}, "what": "one cell of amorphous Al₀.₇Zn₀.₃O₁.₃₅", "formula": "Al38Zn16O73", "method": "Quenched from the melt with the learned potential PET-MAD, which also gave the vibrations, and relaxed with its cell in r²SCAN (our DFT code). The gap with vibrations is from one snapshot, so its difference from the gap at rest is noisy. A gap is at Γ. It passes over one filled level for every 20 anions, and up to as many empty ones that are spread over fewer than ten atoms. Our DFT code is version 0.2.0, and VASP is version 6.6.1, in our patched build r10. PET-MAD gives forces in two ways, as the gradient of its energy and by a quicker direct prediction, which needn't agree with it. This cell was quenched with the gradient, and the glasses in the method's own check against measurements with the direct forces. The optical permittivity is from r²SCAN in VASP.", "check_against_measurements": {"summary": "Barriers for holes were compared with 18 photoemission values from three groups, mostly of simple oxides on GaN. A change of insulator within one group's values was 0.63 eV off, against 1.03 eV for predicting no change, but among the metal oxides alone it was hardly better than predicting no change. Barriers for electrons failed the same check (1.6 eV off, no better than no change), and oxynitrides, the interface's own dipole and the other properties are unchecked.", "properties": {"barrier for holes": {"bar": "missed, with an error in a change of 0.63 eV, where 0.5 was allowed and predicting no change gives 1.03", "least_change_taken_as_resolved": "0.65 eV"}}, "failed": {"barrier for electrons": "an error in a change of 1.63 eV, against a bar of 0.50 and 1.60 for predicting no change"}}, "known_limit": "Against 12 measured cases on GaN and SiC, ten of this method's conduction edges were within about 0.8 eV, as often high as low. MgO's was about 3 eV too low, and that of an oxide of Al and Ti 1.5 eV too high. So a change in the barrier for electrons between insulators was no better than predicting none.", "caveats": ["By our own rule, a cell is partly crystallised if its cations' strongest Bragg peak is over half a perfect crystal's. Glassy ones have 0.15 to 0.4 of it, and some lie between.", "The hybrid's gaps of these glasses can miss those of real films by about 2 eV either way. Silica's is 9.9 eV against a measured 8.9 (Afanas'ev and Stesmans, 2000), and MgO's barriers on GaN are 2.3 eV for holes and 0.1 for electrons, against a measured 1.2 and 2.8 (Supardan and colleagues, 2019)."], "quench_ps": 14.4, "partly_crystallised": false, "density_g_cm3": 3.531, "optical_permittivity_zz": 2.862, "gap_ev": {"r2scan": 3.372, "hse06": 4.572, "dielectric_dependent_pbe0": 6.33, "dielectric_dependent_pbe0_with_vibrations": 6.031}, "cations": {"Al": {"anions_around": 4.421, "median_bond_angstrom": 1.791}, "Zn": {"anions_around": 4.125, "median_bond_angstrom": 1.987}}, "largest_force_left_ev_angstrom": 0.021, "structure_from_learned_potential": {"lattice_angstrom": [[11.55, 0.0, 0.0], [0.0, 11.55, 0.0], [0.0, 0.0, 11.55]], "sites_fractional": [["Al", 0.1241, 0.2504, 0.8989], ["Zn", 0.4167, 0.985, 0.4504], ["Al", 0.8707, 0.8916, 0.6254], ["O", 0.0225, 0.6411, 0.2831], ["O", 0.0172, 0.3777, 0.41], ["O", 0.8308, 0.3143, 0.7972], ["Al", 0.8877, 0.4097, 0.4804], ["O", 0.4403, 0.4039, 0.7861], ["O", 0.4476, 0.8937, 0.2246], ["O", 0.3994, 0.1363, 0.3934], ["Zn", 0.4874, 0.839, 0.9043], ["Al", 0.2986, 0.2426, 0.0853], ["O", 0.6558, 0.8077, 0.1668], ["O", 0.4135, 0.7231, 0.0064], ["Al", 0.1157, 0.3949, 0.2983], ["Al", 0.9287, 0.3355, 0.095], ["Al", 0.0714, 0.7988, 0.7003], ["O", 0.5412, 0.9675, 0.9954], ["Zn", 0.3943, 0.3057, 0.4572], ["O", 0.7519, 0.4004, 0.418], ["Zn", 0.696, 0.2045, 0.1314], ["Al", 0.3375, 0.8045, 0.6404], ["O", 0.2092, 0.1551, 0.9776], ["Al", 0.3315, 0.4243, 0.8971], ["O", 0.1958, 0.2735, 0.358], ["O", 0.0912, 0.6389, 0.6997], ["O", 0.0187, 1.0, 0.9636], ["O", 0.035, 0.1787, 0.7893], ["Zn", 0.6404, 0.4541, 0.303], ["O", 0.8465, 0.2476, 0.1855], ["O", 0.8711, 0.2828, 0.5727], ["Al", 0.8888, 0.9092, 0.3657], ["O", 0.5425, 0.3335, 0.3737], ["Zn", 0.8185, 0.1336, 0.4999], ["O", 0.2164, 0.5054, 0.2547], ["Al", 0.966, 0.2853, 0.6914], ["O", 0.7995, 0.9074, 0.0168], ["O", 0.8552, 0.6376, 0.796], ["O", 0.237, 0.3699, 0.0149], ["O", 0.2785, 0.7376, 0.2543], ["O", 0.2623, 0.9521, 0.3515], ["Al", 0.7261, 0.5098, 0.094], ["Al", 0.7014, 0.7168, 0.2901], ["O", 0.209, 0.3396, 0.8055], ["O", 0.6062, 0.0827, 0.2017], ["Zn", 0.2988, 0.7006, 0.8872], ["Al", 0.2529, 0.1236, 0.3394], ["Al", 0.57, 0.9437, 0.1465], ["O", 0.6576, 0.7809, 0.8916], ["Al", 0.1375, 0.5065, 0.7642], ["Al", 0.9717, 0.0443, 0.8232], ["Zn", 0.5629, 0.1573, 0.34], ["O", 0.8195, 0.0747, 0.803], ["O", 0.5851, 0.1881, 0.7757], ["Zn", 0.537, 0.1247, 0.939], ["Zn", 0.9659, 0.6882, 0.4384], ["O", 0.9447, 0.7568, 0.6067], ["O", 0.0193, 0.0915, 0.1524], ["Al", 0.1515, 0.9359, 0.4668], ["O", 0.4454, 0.8725, 0.5555], ["O", 0.041, 0.3973, 0.169], ["Al", 0.076, 0.2271, 0.4572], ["Al", 0.9204, 0.966, 0.0947], ["O", 0.1587, 0.0898, 0.4644], ["O", 0.8352, 0.9667, 0.5001], ["O", 0.6588, 0.1677, 0.4792], ["Al", 0.4919, 0.3577, 0.0847], ["Al", 0.9441, 0.6006, 0.6665], ["O", 0.2531, 0.5511, 0.8603], ["Al", 0.2801, 0.5624, 0.5296], ["Al", 0.7268, 0.7633, 0.0321], ["O", 0.9536, 0.1569, 0.3954], ["O", 0.6922, 0.1874, 0.9724], ["O", 0.384, 0.3404, 0.1942], ["O", 0.3601, 0.4723, 0.4291], ["Zn", 0.5281, 0.5172, 0.6994], ["O", 0.9013, 0.5512, 0.5315], ["Zn", 0.4493, 0.7271, 0.2855], ["O", 0.8364, 0.4367, 0.0196], ["Al", 0.3653, 0.4693, 0.275], ["Al", 0.2951, 0.8833, 0.2164], ["O", 0.4368, 0.236, 0.0108], ["Zn", 0.113, 0.8348, 0.0071], ["Zn", 0.1305, 0.4963, 0.0539], ["O", 0.3671, 0.2532, 0.619], ["O", 0.6191, 0.6488, 0.6766], ["Al", 0.6478, 0.3185, 0.4898], ["O", 0.9971, 0.3033, 0.9637], ["Al", 0.9164, 0.4128, 0.8796], ["Al", 0.1491, 0.0605, 0.0795], ["O", 0.2258, 0.4663, 0.6328], ["Al", 0.7344, 0.2017, 0.8298], ["O", 0.1745, 0.6396, 0.4569], ["Al", 0.1725, 0.6452, 0.3086], ["O", 0.8632, 0.6799, 0.0428], ["O", 0.4449, 0.4738, 0.9979], ["O", 0.3597, 0.8198, 0.7904], ["O", 0.2504, 0.1327, 0.1854], ["Al", 0.2329, 0.3165, 0.6549], ["O", 0.6331, 0.3847, 0.1342], ["O", 0.0277, 0.5197, 0.9057], ["Al", 0.9731, 0.6618, 0.9226], ["O", 0.9995, 0.8494, 0.146], ["O", 0.2229, 0.9254, 0.0902], ["O", 0.3782, 0.659, 0.5992], ["O", 0.7342, 0.5758, 0.2339], ["Al", 0.4945, 0.286, 0.7036], ["O", 0.1931, 0.8557, 0.6032], ["O", 0.9919, 0.4372, 0.7244], ["O", 0.1006, 0.2661, 0.6019], ["Al", 0.9187, 0.1338, 0.2547], ["O", 0.086, 0.661, 0.0561], ["O", 0.8487, 0.9985, 0.2455], ["Al", 0.9748, 0.7035, 0.1554], ["O", 0.7529, 0.8556, 0.7098], ["Zn", 0.5414, 0.7247, 0.5447], ["O", 0.6392, 0.6153, 0.0305], ["O", 0.0581, 0.7773, 0.86], ["Al", 0.4886, 0.6056, 0.059], ["O", 0.4625, 0.5712, 0.2103], ["O", 0.5818, 0.3733, 0.6133], ["Zn", 0.7378, 0.9425, 0.8649], ["Al", 0.7215, 0.7181, 0.7651], ["O", 0.8295, 0.7705, 0.3456], ["O", 0.582, 0.711, 0.3852], ["O", 0.9921, 0.9423, 0.7094], ["O", 0.0307, 0.8719, 0.4083]]}, "structure_after_r2scan": {"lattice_angstrom": [[11.283, 0.101, -0.127], [0.101, 11.531, 0.257], [-0.127, 0.257, 11.716]], "sites_fractional": [["Al", 0.1256, 0.2511, 0.9025], ["Zn", 0.4305, 0.9624, 0.4189], ["Al", 0.8694, 0.8977, 0.6269], ["O", 0.0242, 0.6352, 0.2787], ["O", 0.0135, 0.3809, 0.4067], ["O", 0.8274, 0.3173, 0.7958], ["Al", 0.8839, 0.4191, 0.4774], ["O", 0.443, 0.4042, 0.7894], ["O", 0.4529, 0.8977, 0.2468], ["O", 0.4007, 0.1304, 0.3973], ["Zn", 0.4786, 0.8406, 0.9108], ["Al", 0.3025, 0.2388, 0.0877], ["O", 0.6567, 0.809, 0.168], ["O", 0.3977, 0.7252, 0.0119], ["Al", 0.115, 0.3963, 0.2976], ["Al", 0.9296, 0.336, 0.0912], ["Al", 0.0769, 0.7983, 0.6992], ["O", 0.5266, 0.9665, 0.0055], ["Zn", 0.3821, 0.291, 0.4694], ["O", 0.7403, 0.4205, 0.4188], ["Zn", 0.6954, 0.2055, 0.1294], ["Al", 0.3486, 0.795, 0.6373], ["O", 0.2148, 0.152, 0.9807], ["Al", 0.3356, 0.4238, 0.8973], ["O", 0.1966, 0.2715, 0.3609], ["O", 0.0917, 0.6393, 0.6989], ["O", 0.0215, 0.9967, 0.9641], ["O", 0.037, 0.1811, 0.7924], ["Zn", 0.636, 0.4716, 0.2928], ["O", 0.8472, 0.2503, 0.1841], ["O", 0.8664, 0.2891, 0.5698], ["Al", 0.8835, 0.9111, 0.3722], ["O", 0.5223, 0.3521, 0.3646], ["Zn", 0.8145, 0.1438, 0.4949], ["O", 0.2258, 0.4992, 0.2581], ["Al", 0.9606, 0.2888, 0.6916], ["O", 0.7946, 0.9119, 0.0167], ["O", 0.8585, 0.6428, 0.7962], ["O", 0.237, 0.3653, 0.011], ["O", 0.2843, 0.734, 0.2573], ["O", 0.2584, 0.9492, 0.3515], ["Al", 0.7304, 0.5156, 0.0897], ["Al", 0.7098, 0.7138, 0.2882], ["O", 0.2075, 0.3403, 0.8074], ["O", 0.6002, 0.0874, 0.2028], ["Zn", 0.2817, 0.7061, 0.8857], ["Al", 0.2513, 0.1206, 0.3424], ["Al", 0.5683, 0.9468, 0.1528], ["O", 0.6547, 0.7877, 0.8902], ["Al", 0.1384, 0.5043, 0.7655], ["Al", 0.9769, 0.0441, 0.8224], ["Zn", 0.5547, 0.1699, 0.3321], ["O", 0.8219, 0.0765, 0.7996], ["O", 0.5857, 0.1881, 0.7806], ["Zn", 0.539, 0.1237, 0.9429], ["Zn", 0.9799, 0.6913, 0.4373], ["O", 0.9434, 0.7636, 0.6081], ["O", 0.0157, 0.0882, 0.1483], ["Al", 0.1535, 0.933, 0.4687], ["O", 0.4529, 0.8572, 0.5422], ["O", 0.0434, 0.396, 0.1661], ["Al", 0.0742, 0.2265, 0.4588], ["Al", 0.9176, 0.9656, 0.0959], ["O", 0.1582, 0.0865, 0.4666], ["O", 0.8319, 0.9747, 0.5], ["O", 0.6532, 0.186, 0.468], ["Al", 0.4931, 0.3595, 0.0867], ["Al", 0.9414, 0.6069, 0.6641], ["O", 0.2574, 0.5517, 0.8548], ["Al", 0.276, 0.5573, 0.5321], ["Al", 0.7232, 0.7676, 0.0319], ["O", 0.9517, 0.1596, 0.3916], ["O", 0.702, 0.1784, 0.975], ["O", 0.3846, 0.3322, 0.1917], ["O", 0.3513, 0.4635, 0.4401], ["Zn", 0.5036, 0.5286, 0.6877], ["O", 0.9051, 0.5569, 0.5303], ["Zn", 0.4505, 0.7111, 0.2929], ["O", 0.8351, 0.4404, 0.012], ["Al", 0.3808, 0.4467, 0.2909], ["Al", 0.2962, 0.882, 0.2227], ["O", 0.4427, 0.2395, 0.0123], ["Zn", 0.114, 0.8375, 0.0084], ["Zn", 0.1382, 0.4933, 0.0537], ["O", 0.3629, 0.2482, 0.6304], ["O", 0.622, 0.6483, 0.6791], ["Al", 0.633, 0.3351, 0.4829], ["O", 0.9954, 0.3006, 0.9641], ["Al", 0.915, 0.415, 0.8756], ["Al", 0.15, 0.0593, 0.0816], ["O", 0.2185, 0.4635, 0.6344], ["Al", 0.7364, 0.2014, 0.8329], ["O", 0.1729, 0.6417, 0.4531], ["Al", 0.1778, 0.637, 0.3061], ["O", 0.8643, 0.6819, 0.0343], ["O", 0.4433, 0.4778, 0.9997], ["O", 0.3675, 0.8123, 0.7844], ["O", 0.248, 0.1312, 0.1895], ["Al", 0.227, 0.3138, 0.661], ["O", 0.6376, 0.3889, 0.1345], ["O", 0.0321, 0.5172, 0.9039], ["Al", 0.9798, 0.6603, 0.9195], ["O", 0.9987, 0.8439, 0.1444], ["O", 0.2258, 0.9241, 0.0948], ["O", 0.3812, 0.6443, 0.6044], ["O", 0.7514, 0.5811, 0.2247], ["Al", 0.4942, 0.2906, 0.7067], ["O", 0.1984, 0.8501, 0.6019], ["O", 0.9891, 0.4387, 0.726], ["O", 0.0962, 0.2635, 0.6015], ["Al", 0.9198, 0.1316, 0.2531], ["O", 0.09, 0.6569, 0.0534], ["O", 0.8472, 0.9978, 0.2462], ["Al", 0.9772, 0.6972, 0.1485], ["O", 0.7496, 0.8608, 0.7088], ["Zn", 0.5635, 0.7234, 0.5391], ["O", 0.6329, 0.6235, 0.0339], ["O", 0.0806, 0.7721, 0.8594], ["Al", 0.4807, 0.6066, 0.0628], ["O", 0.4698, 0.5585, 0.2156], ["O", 0.5681, 0.3802, 0.6066], ["Zn", 0.7408, 0.9424, 0.859], ["Al", 0.7178, 0.7226, 0.7678], ["O", 0.8266, 0.7728, 0.3591], ["O", 0.5906, 0.6921, 0.3829], ["O", 0.9953, 0.9426, 0.7124], ["O", 0.0303, 0.8717, 0.4099]]}, "run_times": ["r²SCAN and HSE06 on the channel's crystal in our DFT code (4 atoms): 11 s on 16 vCPUs (Intel Xeon).", "melt and quench of the insulator on the channel with PET-MAD, 10 runs (311 atoms): 808 to 1,613 s each on 16 vCPUs (AMD EPYC, Intel Xeon).", "r²SCAN relaxation of the stack in our DFT code, 10 runs (401 atoms): 300 to 1,092 s each on 16 vCPUs (AMD EPYC, Intel Xeon).", "melt, quench and vibrations of the glass with PET-MAD, on its energy's gradient, 6 runs (127 atoms): 3,914 to 4,303 s each on 4 vCPUs (AMD EPYC).", "r²SCAN relaxation of the glass in our DFT code, 6 runs (127 atoms): 109 to 263 s each on 16 vCPUs (AMD EPYC, Intel Xeon).", "levels of the glass in our DFT code, once with HSE06 and twice with dielectric-dependent PBE0, 6 runs (127 atoms): 219 to 488 s each on 16 vCPUs (AMD EPYC, Intel Xeon)."]}